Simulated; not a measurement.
{"formula": "Tb2O3", "space_group": "Ia-3", "property": "refractive index and optical absorption", "method": {"name": "r²SCAN by independent particles, moved to HSE06's gap, without excitons, local fields, phonons or spin–orbit coupling", "program": "our DFT code"}, "notes": ["The 4f electrons of Tb are held in the core, so every transition from or to them is missing, and the real crystal can absorb light below these onsets.", "The remaining notes are on the crystal's structure and ground state.", "Tb is calculated as trivalent, with its 4f electrons held in the core, so their moment and levels are left out. Its PAW file is pslibrary's, regenerated with an added f projector that was set by agreement with VASP.", "Tb's filled 4f level can really lie above the anions' bands, and narrow the gap greatly.", "The gap in r²SCAN is usually too narrow, unless a real 4f level lies inside it."], "caution": "The crystal's structure or ground state is in some doubt; see the notes after the results.", "structure": {"cell": {"a": 10.676}, "sites": [["Tb", "8a", 0, 0, 0], ["Tb", "24d", 0.2822, 0, 0.25], ["O", "48e", 0.0989, 0.141, 0.6294]], "relaxed_in": "r²SCAN", "starting_structure": "a calculated one from the Materials Project"}, "values": {"refractive_index_at_long_wavelengths": 1.91, "electronic_permittivity": 3.65, "refractive_index_at_589_nm": 1.94, "abbe_number": 43, "onset_of_direct_absorption_at_1_per_μm_eV": 5.48, "onset_above_band_gap_eV": 0.05, "onset_of_direct_absorption_at_10_per_μm_eV": 6.29, "direct_absorption_at_589_nm_per_μm": 0, "efficiency_of_an_ideal_solar_cell_0.5_μm_thick_by_direct_absorption_percent": 0.0}, "measured": ["Measured: electronic permittivity 4.5 (cubic C-type).", "Measured: refractive index 1.94 (ceramic).", "Measured: refractive index 1.964 (at 589 nm, only one index listed).", "Measured: refractive index 1.964 (at 589 nm)."], "ground_state": {"method": "r²SCAN", "program": "our DFT code", "energy_above_hull_meV_per_atom": 0, "magnetic_order_without_4f_moments": "none"}, "notes_on_the_results": {"notes": ["Every transition is moved up by 0.99 eV, which makes the least direct gap 5.46 eV, as in HSE06. The band gap in HSE06 is 5.43 eV, and without phonons nothing is absorbed between the two.", "The transition across r²SCAN's least direct gap, at Γ, is allowed: its Kane energy 2|p|²/m is 3.10 eV, as a mean over polarisations. That is summed over the 3 transitions within about 0.03 eV of the lowest.", "Up to 12 eV, the mean ε₂, smoothed, has peaks of 4.7 at 9.2 eV and 5.2 at 10.9 eV.", "The onsets share the error of HSE06's gap. In our tests on crystals other than halides to which it gave 4 to 6 eV, HSE06 missed 14 measured band gaps by 0.4 eV on average, nearly always too narrow, and 28 edges of absorption by as much, either way.", "The remaining notes are on the crystal's structure and ground state.", "Only estimates put some other structures of this formula higher, so one may still be lower. They rest partly on a stored DFT result in VASP's r²SCAN+rVV10, shifted by a fit to the scale of our DFT code's r²SCAN, and partly on a structure that a learned potential relaxed, and DFT didn't."], "on_the_method": {"known_error": "We have no test with 4f electrons held in the core, and in our tests on 54 other crystals with direct gaps over 1.2 eV, it missed the refractive index measured below the gap by 3% on average."}}, "run_times": {"this_property": ["Our DFT code, HSE06 single point with band energies (40 atoms, 2×2×2 k-mesh, bands at 2 k-points): 3.3 min on 16 vCPUs (AMD EPYC).", "Our DFT code, r²SCAN single point with independent-particle optics (40 atoms, 3×3×3 k-mesh, 206 empty bands): 3.8 min on 16 vCPUs (AMD EPYC).", "Our DFT code, r²SCAN single point with independent-particle optics (40 atoms, 3×3×3 k-mesh, 1 k-point for the optics, 151 empty bands): 48 s on 4 vCPUs (AMD EPYC).", "Together these used 1.9 vCPU-hours."]}}